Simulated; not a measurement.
{"formula": "Ta3Co5", "space_group": "Cmcm", "property": "orbital make-up of the electronic states", "method": {"name": "r²SCAN, with Löwdin's projections of the states", "program": "our DFT code", "known_error": "In our tests on 61 crystals, our DFT code and VASP agreed within 0.05 eV on a centre and 1 point on a share nine times in ten, but another choice of orbitals often changes a share by 10 to 60% of itself, and typically moves a centre by 0.1 eV, or by 0.3 for an early metal's d and 0.7 for a metal's p."}, "notes": ["Our DFT code projects the states on free atoms' orbitals, made orthogonal by Löwdin's method, and our own script averages over energy, so counts and shares are approximate.", "A shell's centre is the mean energy of the middle 80% of its filled states, over all its element's atoms, and its marks are the means around their 10% and 90% points. Its count includes its share of the bonds, so a formally empty shell has one too.", "Energies are from the Fermi level, and states are counted down to −12 eV, or −17 for Ta 5d. A shell may have gaps between its marks, so its centre is a mean and needn't be a level. Weight in a distant band can pull a mark far out, and the centre too.", "Densities of states are of both spins, and are converged to about 5%, except beside narrow peaks and in dips. Those at the Fermi level are averaged over about 0.1 eV, so beside a steep edge they take in its tail.", "The rest of the states lies in shells that aren't named, such as most elements' outer s, or in no orbital, as between the atoms. Most metals' empty p shells aren't projected on, so their neighbours' counts and shares take in part of that weight.", "These states are calculated without spin–orbit coupling, which would split Ta 5d.", "The remaining notes are on the crystal's structure and ground state.", "r²SCAN puts the magnetic metals Cr, Fe and Co too low in energy beside many of their compounds, so one that has been made can seem unstable, most of all where that element is among its competing phases.", "r²SCAN can give a metal moments that are too large, or that the real one lacks, and can choose the wrong order."], "caution": "The crystal's structure or ground state is in some doubt; see the notes after the results.", "structure": {"cell": {"a": 8.002, "b": 6.37, "c": 8.359}, "sites": [["Ta", "4c", 0, 0.021, 0.25], ["Ta", "8e", 0.291, 0, 0], ["Co", "4c", 0, 0.4877, 0.25], ["Co", "8f", 0, 0.2096, 0.5078], ["Co", "8g", 0.2373, 0.7472, 0.25]], "relaxed_in": "r²SCAN", "starting_structure": "a calculated one from the Alexandria database"}, "values": {"filled_shells": {"Ta 5d": {"electrons_per_atom": 4.1, "centre_eV": -3.08, "lower_mark_eV": -5.1, "upper_mark_eV": -0.8}, "Co 3d": {"electrons_per_atom": 7.8, "centre_eV": -2.53, "lower_mark_eV": -4.3, "upper_mark_eV": -1.0}}, "states_at_the_fermi_level_per_eV_per_atom": 0.52, "mean_states_per_eV_per_atom_in_ranges_from_the_fermi_level": {"−1.5 to 0 eV": 0.97, "−0.3 to 0 eV": 0.59, "0 to 0.3 eV": 0.59, "0 to 1.5 eV": 0.86}, "shares_at_the_fermi_level_percent": {"Co 3d": 46, "Ta 5d": 34, "the rest": 20}, "states_at_the_fermi_level_per_eV_per_atom_of_its_element": {"Ta 5d": 0.47, "Co 3d": 0.39}}, "ground_state": {"method": "r²SCAN", "program": "our DFT code", "energy_above_hull_meV_per_atom": 47, "magnetic_order": "antiferromagnetic", "kind_of_order_is_decided_in_this_method": false}, "notes_on_the_results": {"notes": ["Within 1.5 eV of the Fermi level the density of states, per eV and atom and averaged over about 0.1 eV, is highest (1.74) at the lower end of that range. Within 1.5 eV of the Fermi level it is lowest (0.31) at +0.45 eV.", "The remaining notes are on the crystal's structure and ground state.", "The crystal's relaxation moved far from the starting structure.", "The magnetic order is undecided, since the lowest states are too close to rank with confidence."]}, "run_times": {"this_property": ["Our DFT code, r²SCAN single point with density of states (32 atoms, 150 k-points, 704-point k-mesh for the density of states, spin-polarised): 12 min on 16 vCPUs (AMD EPYC)."]}}